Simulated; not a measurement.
{"fragment": "NbI5", "formula": "NbI5", "covered_by": "Nb*, 26 in the cell, or 16.9 a nm²", "face": "NbSi₂(10-12)", "about": "Part of a network of reactions for the thermal atomic layer deposition of NbSi2 on itself. The slab was cut from the crystal at rev-vdW-DF2's lattice (a = 4.810, c = 6.607 Å), and is 7.6 Å thick, with its lowest 52% of atoms held and Si outermost. In rev-vdW-DF2 it had the lowest surface energy, by only 1 to 3%, of 24 endings of 6 low-index faces that aren't polar, each in its smallest cell, at chemical potentials midway between those of the film's equilibria with its two neighbouring solids. In rev-vdW-DF2's tests of this slab with Cl, CO and an adatom, a finer k-mesh than the energies' moved an energy of adsorption by up to 0.006 eV (0.5%), a wider cell (where the site was the same) by 0.01 eV (1.0%), and more held layers by 0.03 eV (2.5%), where the percentages are of those energies' mean size.", "method": "Plane-wave PAW DFT in our DFT code. rev-vdW-DF2 made the structures and vibrations, from starts that learned potentials proposed, and r²SCAN+rVV10, optB88-vdW and RPBE are single points on those structures. optB88-vdW is close kin to rev-vdW-DF2, so their agreement shows little. RPBE has no dispersion, so it binds large fragments too weakly, to the slab and to each other. A star marks what is adsorbed. Energies are electronic, with no zero-point energy unless they say so. PET-MAD ran with D3 dispersion. The slab is Nb27Si60, with its lowest 45 atoms held, in a cell of 1.53 nm² by 27.5 Å, with a dipole correction. Its k-mesh is 2×2 shifted for structures and 3×3 shifted for energies, which are extrapolated from a Gaussian smearing of 0.2 eV. Each energy had a search for lower electronic states. rev-vdW-DF2's also tested for a magnet, and the other methods have spin only where it found one. In a bond or a structure the slab's atoms are marked (s) and the layer's (l), and z is from the slab's highest atom under the layer alone. Atoms count as bonded within 1.22 times the sum of their covalent radii plus 0.1 Å, and hollows of different stacking aren't told apart. The layer serves as the surface. Its atoms stay near their places in the lowest arrangement found in which all touch the slab, and none of the slab's moves by over about 1.8 Å. Each energy is taken against that layer alone. Whatever the equation names is added to the whole layer. Whether such a layer would form, or last at a process's temperature, isn't tested here.", "the_layer_alone_in_rev-vdW-DF2": {"copies_by_their_bonds": {"Nb to 1 Si": 9, "Nb to 1 Nb and 2 Si": 4, "Nb to 2 Nb and 5 Si": 3, "Nb to 1 Nb and 3 Si": 3, "Nb to 3 Nb and 4 Si": 3, "Nb to 2 Nb and 3 Si": 2, "Nb to 1 Nb and 1 Si": 1, "Nb to 2 Nb and 4 Si": 1}, "contacts_of_bonding_length_between_copies": {"Nb–Nb": 82}, "it_rebuilds_the_face": "It moves atoms of the slab by up to about 1.8 Å."}, "known_errors": ["Against 9 binding energies of H, O and small molecules on Ru, Rh and Ir, derived from measurements, the mean absolute error was 0.33 eV (29% of the mean size) in rev-vdW-DF2, 0.49 (43%) in r²SCAN+rVV10, 0.33 (29%) in optB88-vdW and 0.29 (25%) in RPBE. In rev-vdW-DF2, all of them were too strong. RPBE's error is mostly that of NH₃ and two alkanes, which it binds too weakly or not at all. In rev-vdW-DF2, 7 differences between them of over 0.2 eV (0.61 on average) were 25% off, and 100% had the right sign. So rev-vdW-DF2 missed our pass mark (0.2 eV and 25%, with differences under 50% off and 85% right in sign). Trends between faces are barely tested. No measured case had a halogen, a precursor or a large ligand, or was on Mo or a compound.", "In all 26 whole reactions that were checked against tabulated enthalpies (of metal halides, carbonyls and RuO₄), all four methods put the way from the gaseous precursor to the film too far uphill, by a mean 1.6 to 1.9 eV a molecule (47% to 57% of the mean size). Their spread doesn't show this error, and how it's shared among the steps is unknown.", "That check is of clean faces. Among spectators only two values were checked, water's binding among O on Ru and CO's barrier to burning among O on Rh (with 0.44 of a layer, against the measured 0.5), and the mean absolute error was 0.18 eV (20% of the mean size) in rev-vdW-DF2, 0.33 (37%) in r²SCAN+rVV10, 0.18 (21%) in optB88-vdW and 0.27 (30%) in RPBE. These are too few for a pass.", "A lower arrangement may exist. A fragment that is no step's reactant has seldom had such a start.", "Of 161 random states and tops on covered faces, a search twice as long from another seed found one lower by over 0.1 eV for 29 (18%), by 1.12 eV at most, and only a higher one for 25. It found one for 1 of the 2 that had none.", "In 14 random cases with no spin in the narrower cells, VASP's r²SCAN+rVV10 gave the saddles' heights over their two ends within 0.008 eV of this program's on average (1.0% of their mean size), and 0.04 eV at worst."], "search": "The learned potential PET-MAD relaxed 112 starts, and then 96 changes to the lowest. The starts brought the free molecule down onto the layer, and as that could bond its centre to the surface, 72 more were docked. Another learned potential relaxed the lowest again, with more starts. DFT relaxed 3 of the proposed structures.", "outcome": "No minimum was found in which it and the layer both stay whole. In rev-vdW-DF2 the lowest of the starts that broke gave NbI* + 4 I*.", "run_times": ["a search for a fragment's layers with the learned potential PET-MAD (117 atoms): 2,998 s on 16 vCPUs (AMD EPYC).", "anneals by molecular dynamics, and relaxations with a learned potential, and not DFT (113 atoms): 100 s on one shared H100.", "relaxations with a learned potential, and not DFT, 2 runs (113 to 119 atoms): 2 to 25 s each on one shared H100.", "rev-vdW-DF2 relaxation of a slab in our DFT code, 7 runs (113 to 119 atoms): 235 to 1,349 s each on 16 vCPUs (AMD EPYC, Intel Xeon).", "rev-vdW-DF2 single point on a slab in our DFT code, with a search for lower electronic states, 3 runs (113 atoms): 140 to 1,297 s each on 16 vCPUs (AMD EPYC, Intel Xeon).", "a search for a fragment's poses with the learned potential PET-MAD (119 atoms): 2,064 s on 16 vCPUs (AMD EPYC).", "r²SCAN+rVV10 single point on a slab in our DFT code, with a search for lower electronic states (113 atoms): 300 s on 16 vCPUs (AMD EPYC).", "optB88-vdW single point on a slab in our DFT code, with a search for lower electronic states (113 atoms): 182 s on 16 vCPUs (Intel Xeon).", "RPBE single point on a slab in our DFT code, with a search for lower electronic states (113 atoms): 103 s on 16 vCPUs (Intel Xeon)."]}